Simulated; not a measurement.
{"formula": "MgVRh2", "space_group": "P4/mmm", "property": "magnetic moments under pressure", "method": {"name": "r²SCAN, from cells of slightly less and more volume with the shape and atoms relaxed, at 0 K", "program": "dft", "known_error": "In our tests of r²SCAN on three strongly magnetic metals, the net moment's fall with pressure was within 12% of the measured one in two of them, but three times too small in YFe₂, and in 29 crystals whose d ln m/d ln V was 1 or more, another meta-GGA found no magnetic order in half, and typically differed by a factor of two in the rest."}, "notes": ["The remaining notes are on the crystal's structure and ground state.", "r²SCAN can give a metal moments that are too large, or that the real one lacks, and can choose the wrong order."], "caution": "The crystal's structure or ground state is in some doubt; see the notes after the results.", "structure": {"cell": {"a": 2.99, "c": 6.337}, "sites": [["Mg", "1a", 0, 0, 0], ["V", "1b", 0, 0, 0.5], ["Rh", "2h", 0.5, 0.5, 0.2646]], "relaxed_in": "r²SCAN", "starting_structure": "a calculated one from the Alexandria database"}, "values": {"log_moment_slope_with_log_volume": 0.75, "hydrostatic_bulk_modulus_GPa": 165}, "ground_state": {"method": "r²SCAN", "program": "dft", "energy_above_hull_meV_per_atom": 12, "magnetic_order": "antiferromagnetic"}, "notes_on_the_results": {"notes": ["With 2% less and more volume (steps of 0.02 in ln V), and the shape and atoms relaxed, in the same magnetic order, the pressure changes by +3.48 and −3.13 GPa, which is a bulk modulus of 165 GPa. Each 1% of volume changes a by 0.28% and c by 0.44%.", "The integral of the spin density's size, which is 0.35 μB per atom, changes by −1.50% when squeezed and by +1.48% when stretched, so d ln m/d ln V is 0.75.", "The remaining notes are on the crystal's structure and ground state.", "In its magnetic order, a distortion strains the crystal by up to 0.3% and shifts atoms by up to 0.10 Å, which is averaged out in the structure that is given."]}, "run_times": {"this_property": ["r²SCAN relaxation in a fixed cell, 6 runs (16 atoms, 396 k-points, spin-polarised): from 45 s (2 steps) to 85 s (5 steps) on 16 vCPUs (AMD EPYC), summing to 6.6 min."]}}